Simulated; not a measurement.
{"formula": "C16H18N2O", "space_group": "P-1", "property": "relaxed structure and formation energy", "method": {"name": "r²SCAN+rVV10", "program": "dft", "known_error": "On molecular and organic crystals with hydrogen in our tests, none with a Hubbard U, it put 14 formation energies 0.1 eV per atom below their measured enthalpies, and made volumes 5% too small, on average. Its competing phases and elements may have used any of our builds. Put on one zero, their energies agreed within 0.13 meV per atom in nine of ten, but about one magnetic run in fifty ended in another state."}, "notes": ["The hull is built from a list of measured and predicted phases of these elements, in the same method. Most of those were relaxed by a learned potential and then loosely by DFT, which in a few left the potential's cell as it was.", "The formation energy leaves out zero-point energy, which matters with so much hydrogen, and in our tests those of compounds rich in N–H bonds lay 0.06 to 0.19 eV per atom below their measured enthalpies.", "The cohesive energy is relative to free atoms, and not to free molecules.", "An organic compound can lie far above the hull and still keep, since its bonds change only over high barriers.", "The groups are judged by their atoms' distances, and leave out bonds to metals.", "A label such as C1 counts that element's sites, in the structure's order.", "The formation energy is relative to graphite, H₂ molecules, O₂ molecules and N₂ molecules.", "Our list of phases has no other structure of this formula, so none was compared.", "In a crystal of molecules, the gap in r²SCAN+rVV10 was typically 35 to 45% narrower than by G₀W₀ in our tests."], "structure": {"cell": {"a": 6.879, "b": 8.708, "c": 11.957, "alpha": 71.86, "beta": 80.18, "gamma": 79.15}, "sites": [["C", "2i", 0.0251, 0.2294, 0.432], ["C", "2i", 0.0353, 0.8973, 0.1624], ["C", "2i", 0.0274, 0.3745, 0.8163], ["C", "2i", 0.0881, 0.2049, 0.8507], ["C", "2i", 0.1614, 0.5644, 0.2196], ["C", "2i", 0.1784, 0.6751, 0.6033], ["C", "2i", 0.1957, 0.63, 0.7351], ["C", "2i", 0.2203, 0.8353, 0.2017], ["C", "2i", 0.2174, 0.3171, 0.0219], ["C", "2i", 0.2257, 0.5224, 0.5595], ["C", "2i", 0.2261, 0.4711, 0.9242], ["C", "2i", 0.2852, 0.6681, 0.2276], ["C", "2i", 0.2751, 0.1217, 0.9037], ["C", "2i", 0.291, 0.707, 0.7905], ["C", "2i", 0.3091, 0.6085, 0.9085], ["C", "2i", 0.3356, 0.7873, 0.5374], ["H", "2i", 0.015, 0.1803, 0.5285], ["H", "2i", 0.0181, 0.9728, 0.8607], ["H", "2i", 0.0685, 0.1271, 0.394], ["H", "2i", 0.0635, 0.2948, 0.0549], ["H", "2i", 0.1429, 0.306, 0.4044], ["H", "2i", 0.1123, 0.442, 0.5946], ["H", "2i", 0.2117, 0.4346, 0.2397], ["H", "2i", 0.2338, 0.5597, 0.463], ["H", "2i", 0.2864, 0.3243, 0.0952], ["H", "2i", 0.3166, 0.9167, 0.2081], ["H", "2i", 0.3044, 0.9028, 0.5595], ["H", "2i", 0.3336, 0.8151, 0.4419], ["H", "2i", 0.3474, 0.8217, 0.7504], ["H", "2i", 0.375, 0.6348, 0.9749], ["H", "2i", 0.3693, 0.4524, 0.584], ["H", "2i", 0.4334, 0.6173, 0.2529], ["H", "2i", 0.4518, 0.1155, 0.026], ["H", "2i", 0.4851, 0.7288, 0.5585], ["O", "2i", 0.3686, -0.0025, 0.8785], ["N", "2i", 0.1531, 0.4842, 0.8198], ["N", "2i", 0.3305, 0.1794, 0.983]], "relaxed_in": "r²SCAN+rVV10", "before_relaxation": {"source": "a measured one from the Crystallography Open Database", "space_group": "P-1", "cell": {"a": 7.016, "b": 8.846, "c": 12.3, "alpha": 72.26, "beta": 81.27, "gamma": 79.73}, "sites": [["C", "2i", 0.0161, 0.2317, 0.4179], ["C", "2i", 0.0241, 0.8945, 0.164], ["C", "2i", 0.0361, 0.372, 0.8159], ["C", "2i", 0.096, 0.2067, 0.849], ["C", "2i", 0.1492, 0.5694, 0.2194], ["C", "2i", 0.1819, 0.6749, 0.6141], ["C", "2i", 0.2016, 0.6257, 0.7426], ["C", "2i", 0.2043, 0.8348, 0.2036], ["C", "2i", 0.217, 0.3165, 0.0193], ["C", "2i", 0.224, 0.529, 0.5677], ["C", "2i", 0.2269, 0.4683, 0.9254], ["C", "2i", 0.2675, 0.6724, 0.2288], ["C", "2i", 0.2801, 0.1262, 0.9026], ["C", "2i", 0.2891, 0.6997, 0.8], ["C", "2i", 0.3049, 0.6025, 0.9134], ["C", "2i", 0.3353, 0.7854, 0.5529], ["H", "2i", 0.0096, 0.1778, 0.5003], ["H", "2i", 0.0198, 0.9907, 0.857], ["H", "2i", 0.0565, 0.1487, 0.3803], ["H", "2i", 0.083, 0.2931, 0.0421], ["H", "2i", 0.1235, 0.2974, 0.3849], ["H", "2i", 0.1239, 0.4515, 0.602], ["H", "2i", 0.1945, 0.4564, 0.2367], ["H", "2i", 0.2199, 0.5699, 0.4848], ["H", "2i", 0.2793, 0.3243, 0.0861], ["H", "2i", 0.2885, 0.9081, 0.2095], ["H", "2i", 0.3131, 0.8786, 0.5831], ["H", "2i", 0.3308, 0.8113, 0.4659], ["H", "2i", 0.3394, 0.7979, 0.7686], ["H", "2i", 0.3582, 0.622, 0.9749], ["H", "2i", 0.3682, 0.4641, 0.5857], ["H", "2i", 0.3964, 0.6243, 0.2545], ["H", "2i", 0.425, 0.1221, 0.0217], ["H", "2i", 0.4686, 0.7301, 0.5739], ["O", "2i", 0.3746, 0.008, 0.8766], ["N", "2i", 0.1591, 0.4814, 0.8221], ["N", "2i", 0.3293, 0.1816, 0.9822]]}}, "values": {"formation_energy_eV_per_atom": -0.104, "energy_above_hull_meV_per_atom": 150, "cohesive_energy_eV_per_atom": 4.91, "band_gap_eV": 2.96, "gap_is_direct": true, "least_direct_gap_eV": 2.96, "density_g_per_cm3": 1.27, "volume_Å3_per_atom": 8.97, "magnetic_order": "none", "covalent_groups_of_non_metals_per_formula_unit": {"C16H18N2O": 1}, "dimensions_of_bonding": 0, "is_polar": false, "nearest_neighbours_Å": {"H–N": 1.03, "C–H": 1.08, "C–O": 1.24, "C–N": 1.34, "C–C": 1.37}, "neighbours": {"C1, C10 and C16": "3 H at 1.09 Å and 1 C at 1.54 Å", "C2, C5, C8, C12, C14 and C15": "1 H at 1.08 to 1.09 Å and 2 C at 1.37 to 1.42 Å (C–C–C 107 to 121°)", "C3, C7 and C11": "2 C at 1.37 to 1.52 Å and 1 N at 1.39 to 1.42 Å", "C4": "3 C (2 at 1.40 and 1 at 1.49 Å)", "C6": "4 C (1 at 1.52 and 3 at 1.54 Å)", "C9": "2 H at 1.09 and 1.10 Å (108° apart), 1 N at 1.46 Å and 1 C at 1.48 Å (N–C–C 110°)", "C13": "1 O at 1.24 Å, 1 N at 1.34 Å and 1 C at 1.49 Å", "H1, H2, H3, H4, H5, H6, H7, H8, H9, H10, H11, H12, H13, H14, H15, H16 and H18": "1 C at 1.08 to 1.10 Å", "H17": "1 N at 1.03 Å, facing 1 O at 1.77 Å (N–H···O 170°)", "O": "1 C at 1.24 Å", "N1": "3 C (1 at 1.39, 1 at 1.40 and 1 at 1.42 Å)", "N2": "1 H at 1.03 Å and 2 C at 1.34 and 1.46 Å (C–N–C 124°)"}, "lowest_mixture_of_other_formulas": [{"formula": "C", "share_of_atoms": 0.365}, {"formula": "CH4", "space_group": "I-43m", "share_of_atoms": 0.338, "formation_energy_eV_per_atom": -0.258, "structure_is_from": "the Materials Project"}, {"formula": "NH3·H2O", "space_group": "Pbca", "share_of_atoms": 0.189, "formation_energy_eV_per_atom": -0.675}, {"formula": "NH3", "space_group": "P2_13", "share_of_atoms": 0.108, "formation_energy_eV_per_atom": -0.365, "structure_is_from": "the Materials Project"}], "energy_above_that_mixture_meV_per_atom": 150}, "measured": ["Measured at an unlisted temperature: a = 7.016 Å, b = 8.846 Å, c = 12.300 Å, α = 72.26°, β = 81.27° and γ = 79.73° (Butin et al., Organic & biomolecular chemistry, 2010; COD 7153351). The relaxed volume is 6.7% smaller. In the measured cell, the relaxed fractional coordinates put every atom but H within 0.19 Å of its measured place, and every H within 0.37 Å. A measured place of H is often rough, above all where it was found with X-rays, which hardly see H and put it too near the atom that it is bonded to."], "notes_on_the_results": {"notes": ["DFT reaches this structure both by itself and after a learned potential has taken the relaxation's first steps. No distortion of lower symmetry was looked for, except any that an order of spins or orbitals brings, so the crystal may be unstable against one.", "Its volume ends 7% smaller than in the measured structure from which it began. The calculation leaves out thermal and zero-point expansion.", "The strongest bonds, judged by their lengths, form separate C₁₆H₁₈ON₂ groups, and the shortest contact between those is H–O at 1.77 Å. Between atoms other than H it is O–N at 2.79 Å.", "No moments survive from a start with parallel spins.", "The band gap is direct, at the zone-boundary point k = (0, 0.5, 0.5). Here k is in the reciprocal axes of the conventional cell."]}, "run_times": {"relaxation_and_ground_state": ["The learned potential PET-MAD, first guess at the structure, which DFT may not use (74 atoms): 36 s on 4 vCPUs (Intel Xeon).", "r²SCAN+rVV10 single point, 2 runs (74 atoms, 18 k-points, spin-polarised): 32 to 37 s each on 16 vCPUs (Intel Xeon).", "r²SCAN+rVV10 relaxation, 4 runs (74 atoms): from 16 s (72 k-points, 2 steps) to 1.8 min (18 k-points, 13 steps) on 16 vCPUs, summing to 3.1 min.", "r²SCAN+rVV10 single point with band energies, 3 runs (74 atoms, 18 k-points): from 20 s (bands at 15 k-points) to 26 s (bands at 24 k-points) on 16 vCPUs, summing to 69 s.", "Together these used 88 vCPU-minutes."]}}